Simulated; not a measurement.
{"formula": "Ca3Ru2O7", "space_group": "P2/c", "property": "relaxed structure and formation energy", "method": {"name": "r²SCAN", "program": "dft", "known_error": "On oxides and halides in our tests, it missed measured formation enthalpies by 0.07 eV per atom and volumes by 1% on average. Its competing phases and elements may have used any of our builds. Put on one zero, their energies agreed within 0.13 meV per atom in nine of ten, but about one magnetic run in fifty ended in another state."}, "notes": ["A learned potential took the relaxation's first steps, and DFT finished it. No distortion of lower symmetry was looked for, except any that an order of spins or orbitals brings, so the crystal may be unstable against one.", "The hull is built from a list of measured and predicted phases of these elements, in the same method. Most of those were relaxed by a learned potential and then loosely by DFT, which in a few left the potential's cell as it was.", "In our tests the cohesive energies of 22 transition metals missed by 0.4 eV per atom on average, and a compound carries its elements' errors in proportion.", "The states at the Fermi level are averaged over about 0.1 eV.", "A label such as Ca1 counts that element's sites, in the structure's order.", "The formation energy is relative to fcc Ca, hcp Ru and O₂ molecules.", "Without a U, r²SCAN can turn an insulating oxide or halide with moments into a metal.", "The calculation leaves out spin–orbit coupling, which is strong on Ru, and can change or remove the moments, and with them the order and any gap.", "r²SCAN can give a metal moments that are too large, or that the real one lacks, and can choose the wrong order."], "caution": "Some of these results are doubtful; see the notes after them.", "structure": {"cell": {"a": 10.275, "b": 5.452, "c": 5.358, "beta": 103.96}, "sites": [["Ca", "2e", 0, 0.2413, 0.25], ["Ca", "4g", 0.3766, 0.2716, 0.4616], ["Ru", "4g", 0.1964, 0.2477, 0.848], ["O", "2e", 0, 0.8137, 0.25], ["O", "4g", 0.1734, 0.446, 0.5294], ["O", "4g", 0.2172, 0.0574, 0.1667], ["O", "4g", 0.3957, 0.2914, 0.9315]], "relaxed_in": "r²SCAN", "before_relaxation": {"source": "a guess, made by putting other elements into another crystal's structure, and relaxing or resizing it with learned potentials", "space_group": "Ccce", "origin_choice": 2, "cell": {"a": 5.328, "b": 20.159, "c": 5.329}, "sites": [["Ca", "4a", 0, 0.25, 0.25], ["Ca", "8f", 0, 0.0605, 0.25], ["Ru", "8f", 0, 0.6513, 0.25], ["O", "4b", 0, 0.25, 0.75], ["O", "8f", 0, 0.5514, 0.25], ["O", "16i", 0.184, 0.1524, 0.066]]}}, "values": {"formation_energy_eV_per_atom": -2.236, "energy_above_hull_meV_per_atom": 30, "cohesive_energy_eV_per_atom": 5.46, "band_gap_eV": 0.0, "states_at_fermi_level_per_eV_per_atom": 0.28, "unenhanced_sommerfeld_coefficient_mJ_per_K2_per_mol_of_atoms": 0.65, "density_g_per_cm3": 4.95, "volume_Å3_per_atom": 12.14, "magnetic_order": "ferromagnetic", "kind_of_order_is_decided_in_this_method": false, "net_moment_μB_per_formula_unit": 4.0, "dimensions_of_bonding": 3, "is_polar": false, "nearest_neighbours_Å": {"Ru–O": 1.96, "Ca–O": 2.27}, "neighbours": {"Ca1": "9 O at 2.32 to 2.91 Å [3 more O at 3.12 to 3.20 Å]", "Ca2": "9 O (5 at 2.27 to 2.48 and 4 at 2.82 to 3.12 Å) and 2 Ru at 3.10 and 3.18 Å", "Ru": "6 O at 1.96 to 2.00 Å [RuO₆ octahedron]", "O1 and O3": "2 Ru at 1.96 to 1.99 Å (151 to 161° apart) and 3 Ca (1 at 2.30 to 2.33 and 2 at 2.58 to 2.82 Å)", "O2": "2 Ru at 1.97 and 1.99 Å (152° apart) and 3 Ca (1 at 2.32, 1 at 2.40 and 1 at 2.91 Å)", "O4": "1 Ru at 2.00 Å and 5 Ca (3 at 2.27 to 2.48 and 2 at 2.90 to 3.08 Å)"}, "shortest_distances_of_other_pairs_Å": {"Ca–Ca": 3.49, "Ru–Ru": 3.8}, "lowest_mixture_of_other_formulas": [{"formula": "CaRuO3", "space_group": "Pnma", "share_of_atoms": 0.833, "formation_energy_eV_per_atom": -2.075, "structure_is_from": "the Materials Project"}, {"formula": "CaO", "space_group": "Fm-3m", "share_of_atoms": 0.167, "formation_energy_eV_per_atom": -3.219, "structure_is_from": "the Materials Project"}], "energy_above_that_mixture_meV_per_atom": 30}, "notes_on_the_results": {"notes": ["The crystal's relaxation began in space group Ccce with 24 atoms in the primitive cell, and didn't keep that symmetry.", "Through its 9 O, Ca1 shares faces with 2 Ca and 2 Ru, edges with 4 Ca and 6 Ru, and corners with 8 Ca. Through its 9 O, Ca2 shares faces with 5 Ca and 4 Ru, edges with 4 Ca, and corners with 7 Ca and 1 Ru. Through its 6 O, Ru shares faces with 5 Ca, edges with 3 Ca, and corners with 1 Ca and 5 Ru (Ru–O–Ru 151 to 161°).", "Another structure of this formula, one from the Materials Project in space group Cmc2_1, lies 23 meV per atom below the crystal. That structure has a formation energy of −2.258 eV per atom and 12.1 Å³ per atom, and is listed with 24 atoms in its primitive cell. On its own mesh of k-points, that structure's gap is zero in r²SCAN (a full calculation may find another magnetic order, and a gap that differs by about 1 eV). The Materials Project or the COD lists a sample in that space group.", "The magnetic order is undecided, since an order that lay near or below parallel spins in rougher runs has no final run on this structure."]}, "run_times": {"relaxation_and_ground_state": ["The learned potential PET-MAD, first guess at the structure, which DFT may not use (24 atoms): 12 s on 4 vCPUs (AMD EPYC).", "r²SCAN single point, 2 runs (24 atoms): 16 s (100 k-points, light settings) and 20 s (36 k-points, spin-polarised) on 4 vCPUs (AMD EPYC).", "r²SCAN single point, 31 runs (spin-polarised): from 10 s (24 atoms, 100 k-points, light settings) to 2.3 min (48 atoms, 160 k-points) on 16 vCPUs (AMD EPYC), summing to 20 min.", "r²SCAN relaxation, 8 runs (spin-polarised): from 29 s (24 atoms, 64 k-points, 7 steps) to 4.5 min (48 atoms, 160 k-points, 6 steps) on 16 vCPUs (AMD EPYC), summing to 14 min.", "r²SCAN single point with band energies, 2 runs (24 atoms, 324 k-points, spin-polarised): 34 s (bands at 10 k-points) and 56 s (bands at 241 k-points) on 16 vCPUs (AMD EPYC).", "Together these used 9.6 vCPU-hours."]}}